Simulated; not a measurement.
{"formula": "CsLi2OsBr8", "space_group": "P-1", "property": "orbital make-up of the electronic states", "method": {"name": "r²SCAN+rVV10, with Löwdin's projections of the states", "program": "our DFT code", "known_error": "In our tests on 61 crystals, our DFT code and VASP agreed within 0.05 eV on a centre and 1 point on a share nine times in ten, but another choice of orbitals often changes a share by 10 to 60% of itself, and typically moves a centre by 0.1 eV, or by 0.3 for an early metal's d and 0.7 for a metal's p."}, "notes": ["Our DFT code projects the states on free atoms' orbitals, made orthogonal by Löwdin's method, and our own script averages over energy, so counts and shares are approximate.", "A shell's centre is the mean energy of the middle 80% of its filled states, over all its element's atoms, and its marks are the means around their 10% and 90% points. Its count includes its share of the bonds, so a formally empty shell has one too.", "Energies are from the valence-band top, and states are counted down to −12 eV, or −17 for Cs 5p and Br 4p. A shell may have gaps between its marks, so its centre is a mean and needn't be a level. Weight in a distant band can pull a mark far out, and the centre too.", "The shares of the highest filled and the lowest empty state are means over any states that are degenerate with them. Those within 0.3 eV can differ, since a flatter band nearby can outweigh that state.", "The rest of the states lies in shells that aren't named, such as most elements' outer s, or in no orbital, as between the atoms. Most metals' empty p shells aren't projected on, so their neighbours' counts and shares take in part of that weight.", "The empty d shell of Cs isn't projected on, so the other atoms' shares take in part of that weight.", "These states are calculated without spin–orbit coupling, which would split Br 4p, Cs 5p and Os 5d.", "The remaining notes are on the crystal's structure and ground state.", "Without a U, the gap in r²SCAN+rVV10 of a compound with moments on an open d shell can be several times too narrow.", "With spin–orbit coupling a gap in r²SCAN+rVV10 is usually too narrow, so it needn't be nearer the real one than the gap without.", "The magnetic orders were compared without spin–orbit coupling, which is strong on Os, and can change which is lowest.", "r²SCAN+rVV10 can choose the wrong magnetic order, or give one to a crystal that really has none."], "values": {"filled_shells": {"Cs 5p": {"electrons_per_atom": 6.0, "centre_eV": -6.61, "lower_mark_eV": -6.7, "upper_mark_eV": -6.4}, "Os 5d": {"electrons_per_atom": 6.1, "centre_eV": -3.58, "lower_mark_eV": -4.7, "upper_mark_eV": -0.7}, "Br 4p": {"electrons_per_atom": 5.4, "centre_eV": -1.64, "lower_mark_eV": -4.1, "upper_mark_eV": -0.3}}, "shares_within_0.3_eV_of_the_valence_band_top_percent": {"Br 4p": 95, "Os 5d": 4, "the rest": 2}, "shares_within_0.3_eV_of_the_conduction_band_bottom_percent": {"Os 5d": 59, "Br 4p": 39, "the rest": 2}, "shares_of_the_highest_filled_state_percent": {"Br 4p": 97, "Os 5d": 2, "the rest": 2}, "shares_of_the_lowest_empty_state_percent": {"Os 5d": 64, "Br 4p": 34, "the rest": 2}}, "structure": {"cell": {"a": 6.558, "b": 6.784, "c": 8.286, "alpha": 74.59, "beta": 85.22, "gamma": 83.88}, "sites": [["Cs", "1a", 0, 0, 0], ["Li", "2i", 0.4659, 0.4697, 0.8319], ["Os", "1g", 0, 0.5, 0.5], ["Br", "2i", 0.0719, 0.5416, 0.7788], ["Br", "2i", 0.2135, 0.1751, 0.5504], ["Br", "2i", 0.2999, 0.6939, 0.3732], ["Br", "2i", 0.4718, 0.2131, 0.1059]], "relaxed_in": "r²SCAN+rVV10", "starting_structure": "a calculated one from the Alexandria database"}, "ground_state": {"method": "r²SCAN+rVV10", "program": "our DFT code", "energy_above_hull_meV_per_atom": 49, "magnetic_order": "antiferromagnetic"}, "notes_on_the_results": {"notes": ["The highest energy at which Cs 5p holds most of the states is −6.47 eV, and the next band begins 1.20 eV above that."]}, "run_times": {"this_property": ["Our DFT code, r²SCAN+rVV10 single point with density of states (24 atoms, 48 k-points, 294-point k-mesh for the density of states, spin-polarised): 6.7 min on 16 vCPUs (Intel Xeon)."]}}